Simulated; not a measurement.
{"material": "amorphous SiO₂/largely crystalline HfO₂ with an oxide layer of 50% Ca and 50% La", "family": "dipole layers between amorphous silica and largely crystalline hafnia", "design": {"dopant": "Ca", "codopant": "La", "share": 50}, "added_cations_1e14_per_cm2": {"Ca": 3.63, "La": 3.63}, "method": "Learned potentials made this structure. NEP89 quenched the two films, and PET-MAD relaxed them, and then, with every mass set to 25 u, melted the middle of the stack at 5000 K, held it at 3200 K for 4.5 ps, cooled it to 1400 K in 9 ps and then to 100 K, and relaxed it. r²SCAN at 500 eV (PAW, Γ point, dipole correction) then relaxed it for up to 12 steps, towards 0.12 eV/Å. Atoms tagged 0 stayed where the potentials put them, and those tagged 2 moved as one body. The undoped stacks' and crystalline oxides' values were calculated beforehand in the DFT code, with the same PAW files. A threshold shift is the vacuum step of a blank, which is the same stack with a layer of HfO₂, less this stack's.", "check_against_measurements": "This method missed its check: for six elements, differences between mean shifts were 0.32 V off, where 0.25 was allowed and predicting no change gives 0.44. That supports a large change's direction, and not its size. The other quantities are unchecked. No measured shift was compared for Ca.", "limits": "There is no silicon channel, gate metal or fixed charge, and the layer was put at the interface by hand. The potentials have no explicit long-range electrostatics. PET-MAD's energies favour large dipoles more than r²SCAN's do, so it probably exaggerates differences between layers. The slab's free faces can set its gap. The melt's height is fixed by an assumed volume for each oxide, which the added thickness mostly repeats.", "note": "This is one small glass. Its step scatters from glass to glass by 0.6 to 1.2 V, depending on the layer, so only the mean of many is a prediction. A state's shares are as the DFT code divides it among the atoms, and another division would give other shares.", "zero_of_the_shifts": "The blank only adds HfO₂ to HfO₂, which should shift nothing, yet its vacuum step lies 0.26 ± 0.05 V from that of the stack with no layer, for an unknown cause. So the zero of these shifts is unsure by about that much, and those from the blank were mostly more negative than the measured ones.", "threshold_shift_of_all_cells_V": {"mean": -0.722, "standard_error": 0.076, "cells": 127, "mean_from_the_stack_with_no_layer": -0.454}, "r2SCAN": {"vacuum_step_hafnia_less_silica_eV": -0.029, "slab_gap_eV": 3.695, "highest_filled_state_shares": {"Si": 0.0, "O": 0.95, "Hf": 0.04, "La": 0.01, "Ca": 0.0}, "lowest_empty_state_shares": {"Si": 0.32, "O": 0.62, "Hf": 0.0, "La": 0.02, "Ca": 0.04}, "threshold_shift_V": -0.932, "largest_force_left_eV_per_angstrom": 0.351, "dopants": {"Ca": {"effective_coordination_number": 4.6, "oxygen_bond_angstrom": 2.309, "share_of_its_oxygens_on_Si": 0.61, "share_of_its_oxygens_on_Hf": 0.44}, "La": {"effective_coordination_number": 5.11, "oxygen_bond_angstrom": 2.428, "share_of_its_oxygens_on_Si": 0.5, "share_of_its_oxygens_on_Hf": 0.5}}, "Si_O_Si_bridges": 41, "oxygens_on_one_Si": 14, "O_O_bonds": 0}, "structure_from_the_learned_potentials": {"cell_angstrom": [10.5, 10.5, 29.0], "elements": "Si O Si O O Si Si O Si O O O O Si O Si O O O O Si O Si O O Si Si Si O O O O Si O O Si O O O Si O O O Si O Si O O O O O O O Si Si O O O O O O O Si Si Si O Si O O Si O O Hf Hf Hf Hf Hf O O O Hf Hf O Hf Hf O O O O O O Hf O O O O O O Hf Hf O Hf O O O O O O Hf O O O Hf O Hf O Hf Hf O O O O O Hf O Hf O O O O O Hf Hf O Hf Hf O O O O O O O O O O La Ca O O O O Ca La O La Ca Ca O La O O", "tags": "111100101001000000000101111000010101001010100010101100110001111111110011222122222111221121121212111112121112121222121121221212121221122121112122111111111111111111", "positions_angstrom": [[7.862, 5.136, 8.78], [7.859, 4.343, 12.843], [1.018, 4.219, 14.028], [1.175, 0.062, 13.865], [0.617, 8.298, 5.706], [5.634, 7.336, 8.387], [8.424, 1.054, 15.434], [6.863, 6.361, 8.836], [8.402, 4.007, 14.377], [8.092, 10.269, 7.783], [0.619, 5.64, 5.842], [4.977, 7.886, 9.758], [3.835, 1.949, 5.216], [0.667, 4.243, 6.672], [4.625, 6.351, 7.561], [8.202, 0.136, 6.188], [4.425, 3.103, 7.458], [7.179, 9.641, 5.376], [0.771, 4.534, 8.27], [8.822, 2.155, 8.417], [4.677, 1.736, 8.296], [4.043, 3.11, 12.15], [8.435, 2.931, 7.05], [0.875, 1.525, 9.254], [4.88, 0.602, 11.45], [7.116, 3.77, 11.519], [1.222, 1.391, 12.994], [1.352, 7.004, 6.302], [7.817, 1.752, 6.065], [5.42, 7.312, 5.215], [9.778, 3.491, 6.35], [1.913, 7.244, 12.274], [3.579, 0.453, 5.859], [8.063, 4.226, 10.187], [2.006, 3.444, 6.239], [3.786, 1.795, 11.268], [9.753, 10.49, 5.708], [1.272, 7.04, 7.936], [2.408, 1.16, 11.816], [5.799, 8.831, 5.781], [1.498, 2.639, 14.051], [2.869, 7.014, 5.754], [4.542, 5.688, 13.088], [7.788, 0.97, 8.831], [6.238, 1.427, 8.62], [0.658, 9.84, 6.204], [9.257, 5.948, 8.529], [2.009, 0.063, 5.649], [3.681, 1.633, 16.294], [0.725, 9.852, 7.813], [8.579, 0.498, 10.145], [7.081, 9.79, 12.258], [3.978, 0.544, 7.437], [3.627, 3.347, 6.062], [1.706, 5.847, 11.564], [0.603, 9.543, 10.468], [5.976, 8.555, 7.374], [4.214, 4.76, 5.463], [7.401, 4.099, 7.573], [4.435, 1.084, 19.547], [6.909, 2.166, 11.693], [3.834, 1.995, 9.666], [0.355, 6.008, 8.794], [4.319, 4.695, 11.898], [6.265, 0.719, 12.336], [5.967, 0.776, 13.892], [0.446, 0.036, 9.253], [3.102, 5.243, 10.93], [4.566, 9.791, 5.298], [4.319, 6.324, 5.958], [10.374, 1.726, 12.188], [5.796, 4.646, 11.129], [6.986, 4.458, 22.254], [9.574, 2.705, 23.352], [4.323, 9.707, 23.345], [5.565, 2.693, 19.657], [9.576, 9.704, 23.35], [8.427, 0.958, 23.778], [5.577, 6.206, 21.769], [2.856, 6.207, 21.965], [1.74, 4.458, 22.256], [5.35, 6.075, 19.629], [4.517, 6.084, 16.006], [0.676, 2.748, 19.519], [9.573, 6.203, 23.352], [5.617, 4.46, 23.728], [1.535, 0.932, 20.187], [6.733, 4.521, 20.149], [0.367, 7.96, 23.718], [7.439, 8.152, 16.309], [9.636, 1.357, 19.387], [1.74, 7.958, 22.248], [6.802, 2.545, 18.066], [8.426, 4.458, 23.78], [4.99, 9.275, 15.439], [0.366, 4.453, 23.726], [1.044, 9.712, 18.011], [3.783, 9.705, 17.956], [0.414, 5.992, 19.532], [2.382, 8.172, 18.06], [4.06, 7.696, 19.436], [6.989, 7.953, 22.25], [1.993, 5.081, 14.929], [2.853, 2.71, 21.968], [9.88, 4.248, 19.167], [6.626, 7.906, 20.074], [6.349, 9.858, 18.246], [0.328, 2.7, 21.77], [4.98, 0.252, 16.715], [8.107, 6.204, 21.958], [6.49, 6.274, 17.924], [5.574, 2.716, 21.769], [6.99, 0.958, 22.25], [2.853, 9.708, 21.957], [0.161, 10.003, 19.714], [5.616, 0.959, 23.717], [7.954, 0.863, 18.387], [5.0, 9.636, 19.682], [8.427, 7.95, 23.778], [9.429, 1.199, 16.68], [8.102, 2.709, 21.964], [3.176, 7.961, 23.775], [7.596, 4.848, 15.512], [4.324, 2.709, 23.355], [1.19, 8.025, 19.989], [1.737, 0.957, 22.251], [9.207, 6.719, 18.648], [3.176, 0.956, 23.776], [1.679, 4.443, 20.185], [0.325, 9.709, 21.764], [5.617, 7.958, 23.721], [6.79, 9.406, 14.514], [6.4, 6.466, 15.75], [3.176, 4.461, 23.785], [4.325, 6.208, 23.354], [7.743, 7.986, 18.328], [5.576, 9.703, 21.762], [8.686, 10.32, 14.407], [1.452, 2.682, 17.696], [4.433, 4.363, 18.972], [0.332, 6.203, 21.771], [2.203, 8.465, 16.119], [0.367, 0.953, 23.724], [8.099, 9.705, 21.968], [1.025, 4.639, 12.424], [0.624, 6.056, 10.354], [3.002, 4.257, 17.004], [9.412, 10.184, 12.123], [7.057, 0.536, 16.21], [8.867, 9.526, 18.879], [4.267, 8.57, 12.621], [6.66, 7.452, 13.984], [5.937, 7.353, 11.881], [3.085, 8.998, 10.99], [1.753, 6.194, 18.03], [1.5, 0.63, 16.234], [10.211, 2.933, 10.365], [8.018, 4.535, 18.147], [6.95, 1.053, 20.179], [3.238, 7.399, 14.444], [8.227, 2.434, 14.619], [9.967, 4.376, 14.485]]}, "structure_after_r2SCAN": {"cell_angstrom": [10.5, 10.5, 29.0], "elements": "Si O Si O O Si Si O Si O O O O Si O Si O O O O Si O Si O O Si Si Si O O O O Si O O Si O O O Si O O O Si O Si O O O O O O O Si Si O O O O O O O Si Si Si O Si O O Si O O Hf Hf Hf Hf Hf O O O Hf Hf O Hf Hf O O O O O O Hf O O O O O O Hf Hf O Hf O O O O O O Hf O O O Hf O Hf O Hf Hf O O O O O Hf O Hf O O O O O Hf Hf O Hf Hf O O O O O O O O O O La Ca O O O O Ca La O La Ca Ca O La O O", "tags": "111100101001000000000101111000010101001010100010101100110001111111110011222122222111221121121212111112121112121222121121221212121221122121112122111111111111111111", "positions_angstrom": [[7.91, 5.18, 8.723], [7.91, 4.357, 12.704], [1.204, 4.285, 13.878], [1.193, 0.113, 13.769], [0.617, 8.298, 5.706], [5.634, 7.336, 8.387], [8.658, 1.188, 15.343], [6.863, 6.361, 8.836], [8.588, 4.135, 14.198], [8.092, 10.269, 7.783], [0.619, 5.64, 5.842], [4.983, 7.946, 9.719], [3.835, 1.949, 5.216], [0.667, 4.243, 6.672], [4.625, 6.351, 7.561], [8.202, 0.136, 6.188], [4.425, 3.103, 7.458], [7.179, 9.641, 5.376], [0.771, 4.534, 8.27], [8.822, 2.155, 8.417], [4.677, 1.736, 8.296], [4.11, 3.247, 12.081], [8.435, 2.931, 7.05], [0.832, 1.486, 9.222], [5.036, 0.757, 11.388], [7.286, 3.763, 11.337], [1.281, 1.458, 12.928], [1.352, 7.004, 6.302], [7.817, 1.752, 6.065], [5.42, 7.312, 5.215], [9.778, 3.491, 6.35], [2.053, 7.227, 12.126], [3.579, 0.453, 5.859], [8.273, 4.306, 10.096], [2.006, 3.444, 6.239], [3.883, 1.884, 11.262], [9.753, 10.49, 5.708], [1.272, 7.04, 7.936], [2.515, 1.246, 11.817], [5.799, 8.831, 5.781], [1.568, 2.681, 14.016], [2.869, 7.014, 5.754], [4.778, 5.866, 12.71], [7.788, 0.97, 8.831], [6.238, 1.427, 8.62], [0.658, 9.84, 6.204], [9.27, 6.03, 8.406], [2.009, 0.063, 5.649], [3.92, 1.933, 16.209], [0.725, 9.852, 7.813], [8.956, 0.303, 9.891], [7.215, 9.871, 12.074], [3.978, 0.544, 7.437], [3.627, 3.347, 6.062], [1.874, 5.841, 11.398], [0.622, 9.552, 10.457], [5.976, 8.555, 7.374], [4.214, 4.76, 5.463], [7.401, 4.099, 7.573], [4.963, 1.276, 18.975], [7.223, 2.127, 11.393], [3.834, 2.017, 9.648], [0.344, 6.024, 8.768], [4.489, 4.773, 11.625], [6.46, 0.813, 12.194], [6.241, 1.005, 13.739], [0.164, 0.059, 9.278], [3.232, 5.272, 10.659], [4.566, 9.791, 5.298], [4.319, 6.324, 5.958], [10.456, 1.803, 12.102], [5.911, 4.466, 10.835], [7.336, 4.626, 22.116], [9.924, 2.872, 23.214], [4.673, 9.875, 23.207], [6.0, 2.894, 19.508], [9.926, 9.872, 23.212], [8.777, 1.126, 23.64], [5.927, 6.373, 21.631], [3.205, 6.374, 21.827], [2.09, 4.626, 22.118], [5.694, 6.207, 19.503], [4.746, 6.199, 15.883], [0.988, 2.911, 19.406], [9.923, 6.371, 23.214], [5.967, 4.628, 23.591], [1.903, 1.099, 20.041], [7.111, 4.705, 20.008], [0.717, 8.127, 23.58], [7.678, 8.322, 16.168], [9.984, 1.494, 19.265], [2.09, 8.126, 22.111], [7.266, 2.761, 17.961], [8.775, 4.626, 23.642], [5.157, 9.689, 15.494], [0.716, 4.621, 23.588], [1.351, 9.851, 17.858], [4.072, 9.818, 17.91], [0.747, 6.153, 19.413], [2.692, 8.311, 17.913], [4.416, 7.802, 19.299], [7.339, 8.12, 22.112], [2.197, 5.154, 14.752], [3.203, 2.877, 21.831], [10.192, 4.419, 19.119], [6.956, 8.063, 19.933], [6.73, 9.946, 18.146], [0.678, 2.868, 21.632], [5.221, 0.644, 16.852], [8.457, 6.371, 21.82], [6.81, 6.433, 17.787], [5.924, 2.883, 21.631], [7.34, 1.125, 22.113], [3.202, 9.876, 21.819], [0.52, 10.159, 19.584], [5.966, 1.127, 23.579], [8.309, 0.991, 18.287], [5.373, 9.684, 19.538], [8.777, 8.118, 23.64], [9.729, 1.256, 16.539], [8.452, 2.877, 21.826], [3.526, 8.129, 23.638], [7.818, 5.031, 15.306], [4.673, 2.877, 23.217], [1.544, 8.189, 19.858], [2.087, 1.125, 22.113], [9.552, 6.878, 18.475], [3.526, 1.124, 23.638], [2.029, 4.598, 20.039], [0.675, 9.876, 21.627], [5.967, 8.126, 23.584], [6.861, 9.62, 14.544], [6.622, 6.608, 15.66], [3.526, 4.628, 23.648], [4.675, 6.376, 23.216], [8.076, 8.15, 18.171], [5.926, 9.871, 21.624], [8.803, 10.442, 14.322], [1.674, 2.835, 17.551], [4.809, 4.501, 18.831], [0.682, 6.37, 21.634], [2.503, 8.563, 15.982], [0.717, 1.12, 23.586], [8.449, 9.872, 21.83], [1.321, 4.562, 12.248], [0.635, 6.014, 10.324], [3.279, 4.362, 16.875], [9.593, 10.185, 12.168], [7.277, 0.792, 16.152], [9.223, 9.657, 18.774], [4.253, 8.806, 12.515], [6.559, 7.692, 13.961], [6.016, 7.7, 11.798], [3.016, 9.122, 10.869], [2.059, 6.331, 17.904], [1.76, 0.766, 16.103], [10.555, 3.09, 10.321], [8.415, 4.744, 17.994], [7.298, 1.227, 20.057], [3.438, 7.46, 14.284], [8.529, 2.585, 14.55], [10.137, 4.592, 14.188]]}, "run_times": ["melt and quench of 2 cells with the learned potential PET-MAD, 64 runs (162 atoms): 2,109 to 5,651 s each on 4 vCPUs (AMD EPYC, Intel Xeon).", "r²SCAN relaxation, 128 runs (162 atoms): 99 to 1,797 s each on 16 vCPUs (AMD EPYC, Intel Xeon).", "HSE06 single point, 4 runs (162 atoms): 420 to 709 s each on 16 vCPUs (AMD EPYC)."]}